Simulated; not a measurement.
{"formula": "MgVTeO6", "space_group": "P-31c", "property": "electric field gradients and quadrupole couplings", "method": {"name": "r²SCAN", "program": "dft", "known_error": "In our tests on 74 crystals, none a known magnet or with a U, 83 quadrupole couplings lay typically 10% from the measured ones, but small ones can be far off, and in four salts with nearly degenerate d orbitals Fe's Mössbauer splittings were mostly 1.6 to 3 times too large."}, "notes": ["The gradients are for atoms at rest. Vzz is the tensor's principal value of largest size. A coupling is the size of eQVzz/h, for the isotope's tabulated quadrupole moment Q (Stone, IAEA, INDC(NDS)-0833, 2021).", "Spin–orbit coupling is left out, which can move the gradients at and beside Te. In our tests it moved some heavy elements' by next to nothing, and Bi's in Bi₂Se₃ by over half.", "The remaining notes are on the crystal's structure and ground state.", "r²SCAN can choose the wrong magnetic order, or give one to a crystal that really has none."], "caution": "Some of these results are doubtful; see the notes after them.", "values": {"sites": {"Mg": {"Vzz_1e21_V_per_m2": 0.92, "asymmetry": 0.59, "isotope": "25Mg", "quadrupole_coupling_size_MHz": 4.41, "highest_NQR_line_MHz": 1.25}, "V": {"Vzz_1e21_V_per_m2": 5.97, "asymmetry": 0.18, "Vzz_axis": "at 15° to its shortest bond (to O)", "isotope": "51V", "quadrupole_coupling_size_MHz": 7.5, "highest_NQR_line_MHz": 1.6}, "Te": {"Vzz_1e21_V_per_m2": -10.5, "asymmetry": 0.35}, "O": {"Vzz_1e21_V_per_m2": 10.7, "asymmetry": 0.82, "isotope": "17O", "quadrupole_coupling_size_MHz": 6.6, "highest_NQR_line_MHz": 1.8}}}, "structure": {"cell": {"a": 5.038, "c": 9.031}, "sites": [["Mg", "2b", 0, 0, 0], ["V", "2c", "1/3", "2/3", 0.25], ["Te", "2d", "2/3", "1/3", 0.25], ["O", "12i", 0.0006, 0.3556, 0.6347]], "relaxed_in": "r²SCAN", "starting_structure": "a calculated one from the Alexandria database"}, "ground_state": {"method": "r²SCAN", "program": "dft", "energy_above_hull_meV_per_atom": 81, "magnetic_order": "ferromagnetic", "kind_of_order_is_decided_in_this_method": false}, "notes_on_the_results": {"notes": ["By Löwdin's projections, V's d orbitals hold 3.16 electrons, and dxy + dx²−y² − (dxz + dyz)/2 − dz² is +0.55, with z along the axis of Vzz. These counts move charge from anions to cations, so they compare only between sites with like neighbours, and to about 0.03 electron. A positive imbalance makes Vzz more positive, but uneven p orbitals, which aren't counted, often outweigh it.", "The gradients are those of the magnetic state, whose order, uneven filling of the orbitals or slight distortion can give a site a gradient or an asymmetry that the structure's symmetry forbids. Where it makes a site's atoms differ, the largest is given. Vzz runs from +8.2 to +10.7 at O. An NQR line leaves out the hyperfine field of that order, which would split it.", "Where the asymmetry is near 1, Vzz's sign and axis say little.", "The remaining notes are on the crystal's structure and ground state.", "The magnetic order is undecided, since the lowest states are too close to rank with confidence.", "The gap depends on the order: in r²SCAN and on the same k-points, another state, with opposed spins and no net moment, has a gap that is 0.05 eV wider.", "A distortion to a lower symmetry strains the crystal by up to 2.0% and shifts atoms by up to 0.05 Å, which is averaged out in the structure that is given.", "Without a U, the gap in r²SCAN of a compound with moments on an open d shell can be several times too narrow."]}, "run_times": {"this_property": ["r²SCAN single point with electric field gradients (18 atoms, 180 k-points, spin-polarised): 29 s on 16 vCPUs (AMD EPYC).", "r²SCAN single point (18 atoms, 180 k-points, spin-polarised): 29 s on 16 vCPUs (AMD EPYC).", "Together these used 15 vCPU-minutes."]}}